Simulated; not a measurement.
{"formula": "TiCrAs2", "space_group": "P-3m1", "property": "surface energy and work function", "of": {"face": "(0 1 -1 1)", "termination": "Cr, with 2 As at 1.14 Å beneath it as cut"}, "method": {"name": "r²SCAN on a slab", "program": "dft", "known_error": "In our r²SCAN tests on four faces of Fe and Ni, work functions were 0.25 to 1.0 eV too low, and Fe's mean surface energy matched measurement; other magnets' are untested."}, "notes": ["The slab was started in the crystal's magnetic order, and no other was tried at the face.", "The surface stress is rough: in our test on one face of a metal, it went from 0.8 to 1.9 N/m with the mesh and the thickness.", "The moments are sizes, for each element's outermost atoms, however deep those lie. Each is within a sphere whose radius is about 0.4 of its atom's shortest bond, so a change in that bond at the face changes the value by that alone.", "The cut parts a slightly buckled plane of atoms, and a face that ends in the whole plane can have very different values.", "The cut breaks 12.3 Cr–As (2.54 to 2.57 Å), 8.2 Ti–As (2.59 to 2.64 Å) and 4.1 Ti–Cr (3.01 Å) bonds per nm², for the two new faces together.", "The slab is bare and stoichiometric. A learned potential (PET-OMat) chose its cut and starting positions, from which r²SCAN relaxed it. A reconstruction may have been missed, and no other thickness was tried.", "The remaining notes are on the crystal's structure and ground state.", "A non-collinear magnetic order, of which none was calculated, may be lower.", "r²SCAN can give a metal moments that are too large, or that the real one lacks, and can choose the wrong order."], "caution": "The crystal's structure or ground state is in some doubt; see the notes after the results.", "values": {"surface_energy_J_per_m2": 1.24, "work_function_eV": 4.11, "tensile_surface_stress_averaged_over_directions_N_per_m": -0.2, "outer_atoms_move_out_from_slab_middle_A": {"Cr": -0.38}, "moment_within_spheres_of_topmost_atoms_μB": {"Cr": 3.46}, "their_moment_within_spheres_in_the_crystal_μB": {"Cr": 2.89}}, "structure": {"cell": {"a": 3.619, "c": 6.014}, "sites": [["Ti", "1a", 0, 0, 0], ["Cr", "1b", 0, 0, 0.5], ["As", "2d", "1/3", "2/3", 0.2593]], "relaxed_in": "r²SCAN", "starting_structure": "a calculated one from the Materials Project", "slab": {"atoms": 64, "thickness_A": 11.2, "surface_cell": {"a": 8.63, "b": 11.33, "gamma": 91.5}}}, "ground_state": {"method": "r²SCAN", "program": "dft", "energy_above_hull_meV_per_atom": 0, "magnetic_order": "antiferromagnetic"}, "notes_on_the_results": {"notes": ["The remaining notes are on the crystal's structure and ground state.", "In its magnetic order, a distortion strains the crystal by up to 0.7% and shifts atoms by up to 0.10 Å, which is averaged out in the structure that is given."]}, "run_times": {"this_property": ["The learned potential PET-OMat, first guess at the structure, which DFT may not use (16 atoms): 10 s on 4 vCPUs (AMD EPYC).", "The learned potential PET-OMat, screening and relaxations of candidate slabs, 3 runs (at most 96 atoms): from 75 s (1 face) to 2.1 min (9 faces) on 16 vCPUs (AMD EPYC), summing to 4.7 min.", "r²SCAN relaxation in a fixed cell, 3 runs (32 atoms, 30 k-points, spin-polarised, cell with vacuum): from 83 s to 93 s (both of those: 6 steps) on 16 vCPUs (Intel Xeon), summing to 4.4 min.", "r²SCAN single point, 2 runs (32 atoms, 75 k-points, spin-polarised, cell with vacuum): 2.1 to 2.4 min each on 4 vCPUs (Intel Xeon 6975P-C).", "r²SCAN single point, 6 runs (spin-polarised): from 47 s (16 atoms, 825 k-points) to 6.3 min (64 atoms, 35 k-points, cell with vacuum) on 16 vCPUs, summing to 14 min.", "r²SCAN relaxation in a fixed cell, 2 runs (spin-polarised, cell with vacuum): 5 s (32 atoms, 30 k-points, 6 steps) and 8 s (64 atoms, 20 k-points, 5 steps) on one H100 GPU.", "Together these used 6.5 vCPU-hours and 13 s of an H100.", "These runs were for 5 cuts of its faces together."]}}